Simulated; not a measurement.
{"formula": "BaAg2CuF8", "space_group": "I-4", "property": "band gap", "method": {"name": "HSE06, without phonons or spin–orbit coupling", "program": "dft", "known_error": "In our tests on 44 magnetic insulators of 3d metals, HSE06 missed the measured gap, mostly an edge of absorption, by 0.7 eV on average, and was usually too wide."}, "notes": ["The least direct gap is taken within one spin.", "HSE06 can hold up moments and open a false gap in a compound of more than divalent copper that is really a metal.", "Coordinates of k are in the reciprocal axes of the conventional cell.", "The remaining notes are on the crystal's structure and ground state.", "Without a U, r²SCAN can turn an insulating oxide or halide with moments into a metal.", "r²SCAN can give a metal moments that are too large, or that the real one lacks, and can choose the wrong order."], "caution": "The crystal's structure or ground state is in some doubt; see the notes after the results.", "structure": {"cell": {"a": 5.967, "c": 9.399}, "sites": [["Ag", "2a", 0, 0, 0], ["Ag", "2c", 0, 0.5, 0.25], ["Ba", "2b", 0, 0, 0.5], ["Cu", "2d", 0, 0.5, 0.75], ["F", "8g", 0.0723, 0.3162, 0.0092], ["F", "8g", 0.1389, 0.2141, 0.733]], "relaxed_in": "r²SCAN", "starting_structure": "a calculated one from the Alexandria database"}, "values": {"band_gap_eV": 0.88, "gap_type": "between opposite spins", "valence_top_at": "zone-boundary point k = (0, 0, 1)", "conduction_bottom_at": "Γ", "least_direct_gap_eV": 0.89, "least_direct_gap_at": "Γ", "sizes_of_the_largest_moments_within_atomic_spheres_μB": {"Cu": 0.81}}, "ground_state": {"method": "r²SCAN", "program": "dft", "energy_above_hull_meV_per_atom": 93, "band_gap_eV": 0.0, "magnetic_order": "ferromagnetic", "kind_of_order_is_decided_in_this_method": false}, "notes_on_the_results": {"notes": ["The valence top is in the majority spin, and the conduction bottom in the other.", "The structure was relaxed as a metal's, since r²SCAN leaves it no gap.", "The remaining notes are on the crystal's structure and ground state.", "The magnetic order is undecided, since the lowest states are too close to rank with confidence."]}, "run_times": {"this_property": ["HSE06 single point with band energies, 3 runs (12 atoms, 5×5×5 k-mesh, spin-polarised): from 64 s to 87 s (both of those: bands at 8 k-points) on 16 vCPUs (AMD EPYC), summing to 3.6 min.", "PBEsol+U single point, 2 runs (12 atoms, 16 k-points, spin-polarised): 8 to 9 s each on 4 vCPUs (AMD EPYC).", "PBEsol+U search for the lowest filling of the orbitals (12 atoms, 16 k-points, spin-polarised, light settings): 7 s on 4 vCPUs (AMD EPYC).", "Together these used 59 vCPU-minutes."]}}